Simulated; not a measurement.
{"formula": "BaSb2O6", "space_group": "P-31m", "property": "point defect", "of": {"defect": "La on Ba's site"}, "method": {"name": "r²SCAN supercell at one k-point, searched from several starting structures in PBEsol, relaxed in VASP, given its energies by single points in our DFT code, corrected for its size, and set against HSE06's band edges", "program": "VASP 6.6.1 for the supercells' structures, with our DFT code for their energies, our DFT code for the band edges and the permittivity, and pydefect 0.10.1 for the correction", "known_error": "Twenty donors' levels were 0.15 eV from measured ones on average, but the seven deeper than 0.1 eV were 0.4 off and the worst 1.4; formation energies were 0.5 eV off for Schottky and Frenkel pairs, nearly all in halides, and a like calculation of neutral oxygen vacancies was 0.8 eV off. All those tests but the oxygen vacancies' had VASP's energies for the supercells, and not our DFT code's. The cells weren't relaxed again in our DFT code, which would usually change the energies only slightly."}, "notes": ["Charges from +1 to −1 were calculated, in a supercell of 72 atoms whose images lie 10.6 Å apart. There, at one mean-value k-point, away from Γ, VASP relaxed ten defect structures with PBEsol, and then, with r²SCAN, the best at each charge that the defect held. A relaxation stops, often at its first step in the second functional, once it is predicted to gain under 4 meV more in the first or 8 meV in the second, and that gain is counted. One that runs out of steps may have up to 50 meV left. The size correction (after Kumagai and Oba) uses a static permittivity of 7.7 to 10.1 by axis.", "The remaining notes are on the crystal's structure and ground state.", "The gap in r²SCAN is typically 20 to 30% too narrow, by our tests."], "caution": "Some of these results are doubtful; see the notes after them.", "structure": {"cell": {"a": 5.323, "c": 5.808}, "sites": [["Ba", "1a", 0, 0, 0], ["Sb", "2d", "1/3", "2/3", 0.5], ["O", "6k", 0.3851, 0, 0.6928]], "relaxed_in": "r²SCAN", "starting_structure": "a measured one from the Crystallography Open Database"}, "values": {"host_band_gap_eV": 4.83, "stable_charges": [1, 0], "further_charges_may_be_stable": true, "transition_levels": [{"charges": "+1/0", "above_valence_band_eV": null, "below_conduction_band_eV": null}], "formation_energy_with_fermi_level_at_valence_band_top_eV": {"+1": -3.02, "0": null, "-1": 6.54}, "formation_energy_with_fermi_level_in_mid_gap_eV": -0.61, "growth_for_these_energies": {"favours_the_defect": "most", "chemical_potentials_from_elements_at_0_K_eV": {"La": -6.75, "Ba": -5.36}, "in_equilibrium_with": ["solid LaSbO₄ from the Materials Project", "solid LaSb₅O₁₂ from the Materials Project"]}, "unpaired_electrons": {"+1": 0, "0": 1}}, "ground_state": {"method": "r²SCAN", "program": "our DFT code", "energy_above_hull_meV_per_atom": 0, "magnetic_order": "none"}, "notes_on_the_results": {"notes": ["Aligned by the mean electrostatic potential, HSE06's valence-band top lies 0.80 eV below r²SCAN's, and its conduction-band bottom 0.31 eV above r²SCAN's, whose gap is 3.72 eV with the supercell's settings. These values leave out spin–orbit coupling, which hardly changes the ground state's gap. Unless it is said below, a deep level stays put while those edges move, so its depth changes by that edge's shift.", "The formation energies and levels are from single points in our DFT code with r²SCAN, at the same k-point, on the structures that VASP relaxed: the perfect cell's and the defect's at charges of +1 and −1, and also as the trapped electron distorts it. The elements' energies are our DFT code's too, as the chemical potentials are. The structures, the spins, the orbitals that decide which states count and the relaxation that follows a capture are VASP's. So are r²SCAN's own gap and band edges above.", "It isn't known whether the defect can turn negative.", "At a charge of +1, it has 6 O at 2.59 Å, where Ba had 6 O at 2.72 Å. At a charge of 0 the defect has the localised electron. 31% of its orbital is on one Sb, with 51% in all on five O nearby. The Sb's 6 bonds to O, of 1.98 to 2.05 Å, lengthen by between 0.04 and 0.27 Å.", "At a charge of −1 it or the atoms near it can rearrange, but the best such structure that was found misses being stable by 0.26 eV where it comes nearest: it has 6 O at 2.16 to 2.75 Å, where Ba had 6 O at 2.72 Å, and one O atom has moved 0.9 Å towards the defect's site.", "The following capture's numbers are only for information, and aren't settled, since the energy of one of its two charges isn't. At a charge of 0 the defect can capture a hole from the valence-band top, which frees 4.47 eV. The atoms then move, by 2.8 amu^½ Å in mass-weighted distance, and give 1.46 eV to phonons, so the emission peaks at 3.01 eV. Of that relaxation, 0.30 eV is the correction for the cell's size, mostly for the ions' polarisation beyond it. The motion and its forces are only those within the cell. By the forces that set off that motion, the phonons' mean energy is 62 meV, and so the Huang–Rhys factor is 24. That makes the band 0.71 eV wide at half its height in the cold, and 0.78 eV at 300 K. The two states' parabolas cross 1.5 eV up, which is the classical barrier to capture without light. Any error in HSE06's gap passes into these energies.", "Where La has a partly filled d or f shell, its levels are less sure, since r²SCAN misplaces such a shell. At a charge of −1 the extra electrons spread widely from each of the search's usual starting structures that settled in PBEsol, whose conduction band lies too low. So three distorted starting structures were relaxed again at a k-point where that band lies 0.69 eV higher. The lowest structure that kept those electrons localised was relaxed in r²SCAN at the usual k-point, and kept them there too.", "At a charge of 0 the electron is loosely trapped. In our tests such ones came out up to 1.1 eV deeper than in HSE06, so that charge's energy and levels aren't settled.", "These numbers aren't settled, and are only for information. With the Fermi level at the valence-band top, the formation energy came out at 1.45 eV at a charge of 0. A localised carrier's energy is from an orbital of the distorted cell without it, and moves with its band edge from r²SCAN to HSE06. Counted from the valence-band top, the runs put the level (+1/0) at 4.47 eV.", "O₂ is taken as no richer than at 1000 K and 1 bar, and all else is at 0 K. With the Fermi level less than 3.02 eV above the valence-band top its energy is below zero, so it would form until it had pushed the Fermi level back.", "Only the nearest neighbours are listed, so longer bonds may be left out. HSE06 often makes so wide a gap too narrow, by a few tenths of an eV or, in the widest, by over 2 eV, so levels may lie further from one edge or both than is given, and one just inside the true gap may be missed. The edges' error also passes into the formation energies of charged states, and of those with a shallow or localised carrier.", "The remaining notes are on the crystal's structure and ground state.", "Learned potentials relaxed some other structures of this formula and put them higher, and DFT didn't calculate them, so one may still be lower."]}, "run_times": {"this_property": ["Our DFT code, r²SCAN single point, 5 runs: from 6 s (9 atoms, 81 k-points) to 65 s (72 atoms, 1 k-point, charged cell) on 4 vCPUs, summing to 3.7 min.", "Our DFT code, HSE06 single point with band energies (9 atoms, 4×4×4 k-mesh, bands at 2 k-points): 26 s on 16 vCPUs (AMD EPYC).", "Our DFT code, r²SCAN single point with band energies, 2 runs (9 atoms, 180 k-points): 10 s (bands at 4 k-points) and 16 s (bands at 18 k-points) on 4 vCPUs.", "Our DFT code, r²SCAN DFPT Γ-point phonons, permittivity and Born charges with their ground state (9 atoms, 81 k-points, further k-points of its own for the field's response): 18 s on 16 vCPUs (AMD EPYC).", "pydefect, finite-size charge corrections, 15 runs: 2 to 4 s each on 4 vCPUs (AMD EPYC), summing to 44 s.", "Its runs, timed or not, include those on the perfect crystal, and any on an element, but not those behind its hull of competing phases."]}}